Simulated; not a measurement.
{"formula": "PtO2N2", "space_group": "R-3m", "property": "band gap", "method": {"name": "HSE06, without phonons or spin–orbit coupling, but for the values that name the coupling", "program": "dft", "known_error": "We have no test on such crystals, and in our tests on nine compounds of Pd, Pt or Ir without moments, none an oxide, fluoride or chloride, HSE06 missed the measured gap by 0.3 eV on average, either way."}, "notes": ["If this gap lies between the filled and the empty d levels of Pt, excitations within that shell can absorb light far below it.", "HSE06's band edges were sought on its k-mesh, at points where the ground state's bands lie at or near their edges, and where its own levels pointed to a narrower gap. So a place that symmetry doesn't fix is usually taken from those bands, and is only rough.", "The change that spin–orbit coupling makes to the gap is from HSE06 made self-consistent with it.", "Coordinates of k are in the reciprocal axes of the conventional cell."], "structure": {"cell": {"a": 3.134, "c": 23.612}, "sites": [["Pt", "3a", 0, 0, 0], ["O", "6c", 0, 0, 0.2942], ["N", "6c", 0, 0, 0.4768]], "relaxed_in": "r²SCAN+rVV10", "starting_structure": "a calculated one from the Alexandria database"}, "values": {"band_gap_eV": 3.35, "gap_type": "indirect", "valence_top_at": "near k = (0.05, 0.1, 0.17)", "conduction_bottom_at": "near k = (0, 0.37, 0.5)", "least_direct_gap_eV": 3.97, "least_direct_gap_at": "near k = (0.01, 0.24, 0.33)", "band_gap_with_spin_orbit_eV": 3.39, "least_direct_gap_with_spin_orbit_eV": 3.95}, "ground_state": {"method": "r²SCAN+rVV10", "program": "dft", "energy_above_hull_meV_per_atom": 73, "band_gap_eV": 2.01, "band_gap_with_spin_orbit_eV": 2.03, "magnetic_order": "none"}, "run_times": {"this_property": ["HSE06 single point with band energies, 2 runs (5 atoms): 7 s (64 k-points, bands at 3 k-points) and 12 s (169 k-points, bands at 7 k-points) on 16 vCPUs (AMD EPYC).", "HSE06+SOC single point with band energies (5 atoms, 64 k-points, bands at 3 k-points): 21 s on 16 vCPUs (AMD EPYC).", "Together these used 11 vCPU-minutes."]}}